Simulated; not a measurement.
{"formula": "ZrNb3C4", "space_group": "R-3m", "property": "surface energy and work function", "of": {"face": "(0 0 0 1)", "termination": "half a plane of Zr, with C at 1.40 Å beneath it as cut"}, "method": {"name": "r²SCAN on a slab", "program": "dft", "known_error": "In our r²SCAN tests, work functions were 0.2 eV too low on average and up to 0.7 (37 faces of 16 crystals), and five elements' mean surface energies within 21% of measurement; compounds' are untested."}, "notes": ["The surface stress is rough: in our test on one face of a metal, it went from 0.8 to 1.9 N/m with the mesh and the thickness.", "The cut leaves half of one plane on each side, and a face that ends in a whole plane can have very different values.", "The cut breaks 33.7 Zr–C (2.32 Å), 33.7 Zr–Nb (3.25 Å) and 22.5 Zr–Zr (3.20 Å) bonds per nm², for the two new faces together.", "The slab is bare and stoichiometric. A learned potential (PET-OMat) chose its cut and starting positions, from which r²SCAN relaxed it. A reconstruction may have been missed, and no other thickness was tried."], "values": {"surface_energy_J_per_m2": 3.68, "work_function_eV": 3.23, "tensile_surface_stress_averaged_over_directions_N_per_m": 2.1, "outer_atoms_move_out_from_slab_middle_A": {"Zr": -0.25}}, "structure": {"cell": {"a": 3.205, "c": 31.448}, "sites": [["Zr", "3a", 0, 0, 0], ["Nb", "3b", 0, 0, 0.5], ["Nb", "6c", 0, 0, 0.2482], ["C", "6c", 0, 0, 0.1259], ["C", "6c", 0, 0, 0.3778]], "relaxed_in": "r²SCAN", "starting_structure": "a calculated one from the Materials Project", "slab": {"atoms": 32, "thickness_A": 21.0, "surface_cell": {"a": 3.2, "b": 5.55, "gamma": 90.0}}}, "ground_state": {"method": "r²SCAN", "program": "dft", "energy_above_hull_meV_per_atom": 9, "magnetic_order": "none"}, "notes_on_the_results": {"notes": ["Another cut of this face gives 3.49 J/m²."]}, "run_times": {"this_property": ["The learned potential PET-OMat, first guess at the structure, which DFT may not use (8 atoms): 12 s on 4 vCPUs (Intel Xeon).", "The learned potential PET-OMat, screening and relaxations of candidate slabs, 3 runs (at most 112 atoms): from 25 s (1 face) to 2.5 min (14 faces) on 16 vCPUs (AMD EPYC), summing to 3.7 min.", "r²SCAN relaxation in a fixed cell (40 atoms, 36 k-points, cell with vacuum, 7 steps): 33 s on 16 vCPUs (Intel Xeon).", "r²SCAN single point (40 atoms, 85 k-points, cell with vacuum): 3 s on one H100 GPU.", "r²SCAN single point (8 atoms, 2,465 k-points): 42 s on 16 vCPUs (Intel Xeon).", "r²SCAN relaxation in a fixed cell, 4 runs (cell with vacuum): from 35 s (32 atoms, 84 k-points, 5 steps) to 99 s (64 atoms, 24 k-points, 7 steps) on 16 vCPUs (AMD EPYC), summing to 3.6 min.", "r²SCAN single point, 7 runs: from 23 s (8 atoms, 2,448 k-points) to 94 s (64 atoms, 54 k-points, cell with vacuum) on 16 vCPUs (AMD EPYC), summing to 5.2 min.", "Together these used 3.7 vCPU-hours and 3 s of an H100.", "These runs were for 5 cuts of its faces together."]}}